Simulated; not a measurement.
{"formula": "Ag25Bi3O18", "space_group": "P-3", "property": "self-trapping of a carrier as a small polaron", "of": {"carrier": "hole"}, "method": {"name": "r²SCAN supercell at one k-point, searched from several distortions in PBEsol, with the carrier's self-interaction avoided by taking its energy from an orbital of the distorted, neutral cell and its forces from a run with a twentieth of it, and corrected for the cell's size", "program": "VASP 6.6.1, with our DFT code for the permittivities, and pydefect 0.10.1 for the correction", "known_error": "In 34 cases in oxides and halides, of which only three were free holes, it agreed with measurement on whether a carrier traps itself."}, "notes": ["The values leave out spin–orbit coupling.", "The remaining notes are on the crystal's structure and ground state.", "r²SCAN puts Cu's and Ag's filled d levels too high, so such a compound's gap is typically 0.8 to 1.5 eV too narrow, and can close."], "caution": "Some of these results are doubtful; see the notes after them.", "structure": {"cell": {"a": 11.59, "c": 6.276}, "sites": [["Ag", "1a", 0, 0, 0], ["Ag", "3e", 0.5, 0, 0], ["Ag", "3f", 0.5, 0, 0.5], ["Ag", "6g", 0.0186, 0.2676, 0.1551], ["Ag", "6g", 0.0501, 0.7439, 0.3382], ["Ag", "6g", 0.234, 0.4831, 0.7465], ["Bi", "1b", 0, 0, 0.5], ["Bi", "2d", "1/3", "2/3", 0.2315], ["O", "6g", 0.0756, 0.1715, 0.7032], ["O", "6g", 0.1564, 0.4646, 0.0556], ["O", "6g", 0.1835, 0.6742, 0.4451]], "relaxed_in": "r²SCAN", "starting_structure": "a measured one from the Crystallography Open Database"}, "values": {"trapping_energy_eV": null}, "ground_state": {"method": "r²SCAN", "program": "our DFT code", "energy_above_hull_meV_per_atom": 0, "magnetic_order": "none"}, "notes_on_the_results": {"notes": ["The supercell has 92 atoms, and its images lie 11.6 Å apart. In that cell, at one mean-value k-point, away from Γ, VASP relaxed four starting distortions with PBEsol. In r²SCAN, at that k-point, the undistorted cell's highest filled orbital is 62% on Ag and 36% on O, counting only what lies within spheres about the atoms. The hole's level is the energy of the highest filled orbital of the distorted, neutral cell.", "Self-trapping energy: not settled, since from one starting structure its level reached the other band edge, which a semilocal gap puts too near, and the method can't follow it there.", "The remaining notes are on the crystal's structure and ground state.", "The ground state's band edges weren't searched for again with spin–orbit coupling, so its gap with that may be too wide."]}, "run_times": {"this_property": ["Our DFT code, r²SCAN single point (46 atoms, 16 k-points): 36 s on 4 vCPUs (Intel Xeon 6975P-C).", "Our DFT code, r²SCAN DFPT permittivity and Born charges with their ground state (46 atoms, 16 k-points): 35 min on 16 vCPUs (AMD EPYC).", "Our DFT code, r²SCAN DFPT Γ-point phonons with their ground state (46 atoms, 16 k-points): 11 h on 16 vCPUs (AMD EPYC)."]}}